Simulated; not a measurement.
{"step": "CH3CHC(O)CHCHCHCH* → CH3CHC(O)CHCHCHC* + H*", "face": "Rh(111)", "about": "Part of a network of reactions for the thermal atomic layer deposition of Rh on itself. The slab was cut from the crystal at rev-vdW-DF2's lattice (a = 3.811 Å), and is 6.6 Å thick, with its lowest 50% of atoms held. In rev-vdW-DF2's tests of this slab with Cl, CO and an adatom, a finer k-mesh than the energies' moved an energy of adsorption by up to 0.01 eV (0.6%), a wider cell (where the site was the same) by 0.04 eV (2.1%), and more held layers by 0.06 eV (3.0%), where the percentages are of those energies' mean size. The clean slab has no moment in rev-vdW-DF2, but r²SCAN+rVV10 has a magnetic state that is 3 meV an atom lower, which isn't used.", "method": "Plane-wave PAW DFT in our DFT code. rev-vdW-DF2 made the structures and vibrations, from starts that learned potentials proposed, and r²SCAN+rVV10, optB88-vdW and RPBE are single points on those structures. optB88-vdW is close kin to rev-vdW-DF2, so their agreement shows little, and RPBE has no dispersion, so it binds large fragments too weakly. A star marks what is adsorbed. Each fragment is alone in its cell on a clean face, where a film that grows is crowded and rough. Energies are electronic, with no zero-point energy unless they say so. The slab is Rh64, with its lowest 32 atoms held, in a cell of 1.01 nm² by 22.5 Å, with a dipole correction. Its k-mesh is 2×2 shifted for structures and 3×3 shifted for energies, which are extrapolated from a Gaussian smearing of 0.2 eV. Each energy had a search for lower electronic states. rev-vdW-DF2's also tested for a magnet, and the other methods have spin only where it found one. Wavenumbers are with the slab held still, so by the reduced mass the stretch of a bond to one of its atoms is too low, by up to about half where that atom is much the lighter. Reactants and products are each at their lowest found, and apart, from runs that aren't among those timed here. Atoms count as bonded within 1.22 times the sum of their covalent radii plus 0.1 Å, and hollows of different stacking aren't told apart.", "search": "The learned potential PET-MAD began 18 scans and 40 guesses with the bonds half made, and refined the lowest, which it also tried at 24 other places. Another learned potential climbed from 32 copies of the lowest tops. DFT tried 3 of the lowest paths, and a lower one may exist. Moves between sites and conformers are taken to be faster than the step. One calculator jumped between all these structures, which is the likely cause of any warning on its trajectory's energy.", "known_errors": ["Against 15 barriers of small molecules on Ru, Rh, Ir and NiAl, derived from measurements (three are those of functionals that match molecular beams, one of them RPBE), the mean absolute error was 0.41 eV (46% of the mean size) in rev-vdW-DF2, 0.50 (55%) in r²SCAN+rVV10, 0.35 (39%) in optB88-vdW and 0.16 (18%) in RPBE. On average rev-vdW-DF2 put the 7 from the gas 0.56 eV (77%) too low, the 5 splittings on the surface 0.29 eV (31%) too low and the 3 recombinations 0.28 eV (22%) too high. In rev-vdW-DF2, 29 differences between them of over 0.2 eV (0.87 on average) were 58% off, and 86% had the right sign. So rev-vdW-DF2 missed our pass mark (0.2 eV and 25%, with differences under 50% off and 85% right in sign). RPBE met it. Trends between faces are barely tested. No measured case had a halogen, a precursor or a large ligand, or was on Mo or a silicide.", "A random 162 steps were searched again on PET-MAD alone, about three times as hard and from another seed. In rev-vdW-DF2 its top was over 0.1 eV lower (about 14% of a typical barrier) in 24, and that much higher in 11. Only 10 of the lower ones were converged saddles that lead to the products, and those were at most 0.5 eV lower.", "As a test of the program alone, VASP made r²SCAN+rVV10 single points on the same structures for 1099 steps of smaller fragments without spin. Its barriers differed from our DFT code's by a mean 0.004 eV (0.6% of their mean size), and by at most 0.03."], "outcome": "The top is a saddle that was converged on DFT's forces, with a negative curvature along its mode. DFT relaxations from its two sides gave the structures before and after it. Those could stop at 0.05 eV/Å, so either may be a shelf and no true minimum.", "top_above_the_reactants_eV": {"rev-vdW-DF2": 0.41, "r²SCAN+rVV10": 0.39, "optB88-vdW": 0.46, "RPBE": 0.43, "range": "0.07 eV, 17% of their mean size (0.07 eV without RPBE)"}, "reaction_energy_eV": {"rev-vdW-DF2": -0.1, "r²SCAN+rVV10": -0.15, "optB88-vdW": -0.05, "RPBE": -0.09, "range": "0.10 eV, of values near zero (0.10 eV without RPBE)", "signs": "agree"}, "rates": {"about": "By transition-state theory, at kT/h over the highest in free energy of the top and the two sides, with no tunnelling, diffusion or count of equivalent paths. Where two fragments meet, a constant is per site, and is to be multiplied by both coverages. The adsorbate's atoms vibrate harmonically on a rigid slab, with imaginary modes and those under 50 cm⁻¹ raised to that, which understates the entropy of what is loosely bound.", "°C": [200, 300, 400], "forward": {"rev-vdW-DF2_zero_point_change_to_the_top_eV": -0.13, "rev-vdW-DF2_prefactor_over_the_top_at_300_°C_per_s": "1.2e+13", "log10_rate_constant_per_s": {"rev-vdW-DF2": [10.0, 10.6, 11.0], "r²SCAN+rVV10": [10.2, 10.7, 11.1], "optB88-vdW": [9.5, 10.2, 10.7], "RPBE": [9.8, 10.4, 10.9], "range": [0.7, 0.5, 0.4], "range_without_RPBE": [0.7, 0.5, 0.4]}}, "backward": {"rev-vdW-DF2_zero_point_change_to_the_top_eV": -0.01, "rev-vdW-DF2_prefactor_over_the_top_at_300_°C_per_s": "1.1e+13", "log10_rate_constant_per_s": {"rev-vdW-DF2": [7.7, 8.7, 9.4], "r²SCAN+rVV10": [7.4, 8.4, 9.1], "optB88-vdW": [7.7, 8.7, 9.4], "RPBE": [7.6, 8.6, 9.3], "range": [0.3, 0.3, 0.3], "range_without_RPBE": [0.3, 0.3, 0.3]}}}, "in_rev-vdW-DF2": {"apart": {"CH3CHC(O)CHCHCHCH*": "C to 3 Rh; C to 1 Rh (×5); O to 1 Rh", "CH3CHC(O)CHCHCHC*": "C to 3 Rh; C to 1 Rh (×3); O to 1 Rh", "H*": "H to 3 Rh"}, "along_the_path": {"before": {"eV_against_the_top_on_the_structures_mesh": -0.41, "parting_C1–H2_Å": 1.12, "bonded": "C to 3 Rh; C to 1 Rh (×5); O to 1 Rh"}, "top": {"eV_against_the_top_on_the_structures_mesh": 0.0, "parting_C1–H2_Å": 1.59, "bonded": "C to 3 Rh; H to 1 Rh; C to 1 Rh (×4); O to 1 Rh"}, "after": {"eV_against_the_top_on_the_structures_mesh": -0.54, "parting_C1–H2_Å": 3.22, "bonded": "C to 3 Rh; H to 3 Rh; C to 1 Rh (×3); O to 1 Rh"}}, "at_the_top": {"bonds_to_the_slab_Å": {"C1–Rh(s)": [1.97, 2.02, 2.09], "H2–Rh(s)": [1.63], "C3–Rh(s)": [2.16], "C5–Rh(s)": [2.53], "C7–Rh(s)": [2.12], "O10–Rh(s)": [2.09], "C11–Rh(s)": [2.15]}, "own_bonds_Å": {"C1–C3": 1.43, "C3–C5": 1.45, "C5–C7": 1.43, "C7–C9": 1.47, "C9–O10": 1.31, "C9–C11": 1.46, "C11–C13": 1.51}, "bader_charge_e": -0.69, "bader_charges_e": {"C1": -0.31, "C3": -0.05, "C5": -0.06, "C7": -0.09, "C9": 0.68, "O10": -1.05, "C11": -0.08, "C13": 0.03}, "work_function_eV": {"clean": 5.43, "with_it": 4.57}, "d_band_centre_of_the_bonded_atoms_when_clean_eV": -1.77, "largest_move_of_a_slab_atom_Å": 0.2, "wavenumbers_cm-1": "783i 72 87 154 191 221 240 272 298 312 360 404 418 435 452 483 529 603 640 684 796 820 853 865 869 959 994 1021 1049 1125 1145 1192 1243 1315 1333 1340 1354 1393 1415 1423 1844 2885 2931 2973 2989 3014 3024 3037", "structure_Å": "C1 0.00 0.00 1.35; H2 1.33 0.73 1.82; C3 -1.08 0.47 2.17; H4 -0.95 1.37 2.79; C5 -2.36 -0.20 2.20; H6 -3.22 0.41 2.51; C7 -2.56 -1.62 2.14; H8 -1.73 -2.27 2.43; C9 -3.91 -2.21 2.16; O10 -4.96 -1.44 2.13; C11 -4.05 -3.66 2.27; H12 -3.13 -4.16 2.60; C13 -5.30 -4.19 2.92; H14 -5.28 -4.00 4.01; H15 -5.38 -5.28 2.76; H16 -6.21 -3.71 2.52; Rh(s) 0.08 -1.49 0.07; Rh(s) -1.37 0.93 0.08; Rh(s) 1.41 0.88 0.20; Rh(s) -2.64 -1.48 0.03; Rh(s) -5.37 -1.44 0.08; Rh(s) -4.00 -3.82 0.13"}}, "run_times": ["a search for a fragment's poses with the learned potential PET-MAD (80 atoms): 496 s on 16 vCPUs (AMD EPYC).", "a search for a step's saddles with the learned potential PET-MAD (80 atoms): 568 s on 16 vCPUs (AMD EPYC).", "rev-vdW-DF2 search for a saddle and its ends in our DFT code, with the learned potential PET-MAD choosing the steps, 2 runs (80 atoms): 461 to 1,140 s each on 16 vCPUs (AMD EPYC, Intel Xeon).", "rev-vdW-DF2 relaxation of a slab in our DFT code (64 atoms): 27 s on 16 vCPUs (AMD EPYC).", "rev-vdW-DF2 single point on a slab in our DFT code, with a search for lower electronic states, 3 runs (64 to 80 atoms): 21 to 660 s each on 16 vCPUs (AMD EPYC, Intel Xeon).", "r²SCAN+rVV10 single point on a slab in our DFT code, with a search for lower electronic states, 2 runs (64 to 80 atoms): 103 to 323 s each on 16 vCPUs (AMD EPYC, Intel Xeon).", "optB88-vdW single point on a slab in our DFT code, with a search for lower electronic states, 2 runs (64 to 80 atoms): 43 to 109 s each on 16 vCPUs (AMD EPYC, Intel Xeon).", "RPBE single point on a slab in our DFT code, with a search for lower electronic states, 2 runs (64 to 80 atoms): 26 to 114 s each on 16 vCPUs (AMD EPYC, Intel Xeon).", "searches for saddles and their ends with a learned potential, and not DFT (80 atoms): 13 s on one shared H100.", "rev-vdW-DF2 force constants of an adsorbate by finite differences in our DFT code, 3 runs (80 atoms): 618 to 1,312 s each on 16 vCPUs (Intel Xeon)."]}